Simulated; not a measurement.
{"formula": "Na3Cr4F12", "space_group": "R-3", "property": "Bader charges", "method": {"name": "r²SCAN+U (U = 1 eV on Cr), with Bader's analysis of the density", "program": "our DFT code", "known_error": "In our tests on over 100 crystals, our DFT code's and VASP's mean charges of an element differed by 0.01 e in the median, and by about 0.3 e at most, in perchlorates, where our DFT code's match a calculation with all the electrons."}, "notes": ["Sites are numbered by element in the order of the structure's list, and are given only where an element's atoms differ by 0.05 e or more.", "A Bader charge is not an oxidation state: in a salt it's usually smaller, and in an alloy it also counts how the atoms share the space.", "Our own script averages the atoms' charges, and gives any maximum of the density on a bond between two like atoms of a non-metal or metalloid to those atoms.", "The remaining notes are on the crystal's structure and ground state.", "In our tests on five chlorides and bromides, the gap in r²SCAN with a U was up to 1.5 eV too narrow. We have tested no fluoride, whose gap may be several eV too narrow.", "r²SCAN+U can choose the wrong magnetic order, or give one to a crystal that really has none."], "caution": "The crystal's structure or ground state is in some doubt; see the notes after the results.", "values": {"mean_charges_e": {"Na": 0.91, "Cr": 1.73, "F": -0.81}, "charges_of_unlike_sites_e": {"Cr1": 1.99, "Cr2": 1.65}, "mean_basin_volumes_Å3": {"Na": 8.5, "Cr": 9.6, "F": 14.7}}, "structure": {"cell": {"a": 11.144, "c": 6.915}, "sites": [["Na", "9d", 0.5, 0, 0.5], ["Cr", "3a", 0, 0, 0], ["Cr", "9e", 0.5, 0, 0], ["F", "18f", 0.028, 0.1561, 0.1552], ["F", "18f", 0.036, 0.2793, 0.5527]], "relaxed_in": "r²SCAN+U (U = 1 eV on Cr)", "starting_structure": "a calculated one from the Alexandria database"}, "ground_state": {"method": "r²SCAN+U", "program": "our DFT code", "energy_above_hull_meV_per_atom": 49, "magnetic_order": "ferromagnetic"}, "notes_on_the_results": {"notes": ["The basins leave out 3% of the cell, where the density is under 0.001 electrons per bohr³.", "The remaining notes are on the crystal's structure and ground state.", "The lowest calculated mixture of competing phases rests on the fitted energy of Cr, with which that metal's compounds are usually off by 0.1 eV for each of its atoms, and seldom by over 0.3. Alloys and other metal-rich compounds of Cr are left out in r²SCAN+U, and one of them might lower the mixture."]}, "run_times": {"this_property": ["Our DFT code, r²SCAN+U single point with Bader charges (19 atoms, 256 k-points, spin-polarised): 47 s on 16 vCPUs (Intel Xeon)."]}}